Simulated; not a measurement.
{"formula": "Sr2Cu5Si3", "space_group": "Ibam", "property": "plasma frequency and Fermi velocity", "method": {"name": "r²SCAN", "program": "The DFT code and BoltzTraP2 26.3.1", "known_error": "In our tests on 28 metals, its plasma frequencies missed the measured ones by 13% in the median and were mostly too high, most of all in the magnets Fe and FeSn, at 1.7 and 2.6 times the measured."}, "notes": ["BoltzTraP2 interpolated the bands from 6141 irreducible k-points. The sums over the Fermi surface are at 300 K, without spin–orbit coupling. The plasma frequency is Drude's, unscreened. All electrons are taken to have one mean free path λ, which isn't calculated. Correlations that make electrons heavier are left out."], "values": {"plasma_frequency_eV": 3.37, "rms_fermi_velocity_1e5_m_per_s": 4.51, "resistivity_times_mean_free_path_1e-16_ohm_m2": 21.1, "lowest_plasma_frequency_eV": 3.15, "highest_plasma_frequency_eV": 3.74, "resistivity_times_mean_free_path_along_best_axis_1e-16_ohm_m2": 17.0, "resistivity_times_mean_free_path_along_worst_axis_1e-16_ohm_m2": 24.6}, "structure": {"cell": {"a": 9.895, "b": 11.68, "c": 5.982}, "sites": [["Sr", "8j", 0.2453, 0.1255, 0], ["Cu", "4a", 0, 0, 0.25], ["Cu", "8g", 0, 0.2499, 0.25], ["Cu", "8j", 0.1316, 0.385, 0], ["Si", "4b", 0.5, 0, 0.25], ["Si", "8j", 0.1217, 0.8724, 0]], "relaxed_in": "r²SCAN", "starting_structure": "a calculated one from the Alexandria database"}, "ground_state": {"method": "r²SCAN", "program": "dft", "energy_above_hull_meV_per_atom": 74, "magnetic_order": "none"}, "notes_on_the_results": {"notes": ["The plasma frequency is 3.74 eV along c, 3.18 along b and 3.15 along a, with a root mean square of 3.37. On their own k-mesh, these sums have 0.37 states per eV and atom at the Fermi level.", "The resistivity times λ is 17.0 × 10⁻¹⁶ Ω m² along c, 23.6 along a and 24.6 along b, with a harmonic mean of 21.1."]}, "run_times": {"this_property": ["r²SCAN single point with band energies, 24 runs (20 atoms, 144 k-points): from 19 s (bands at 51 k-points) to 3.5 min (bands at 614 k-points) on 16 vCPUs, summing to 48 min.", "BoltzTraP2, band interpolation and Boltzmann transport, 5 runs (20 atoms, 9 bands): from 2 s (51 irreducible k-points) to 21 s (1,976 irreducible k-points) on 4 vCPUs (AMD EPYC), summing to 34 s.", "BoltzTraP2, band interpolation and Boltzmann transport (20 atoms, 9 bands, 6,141 irreducible k-points): 2.0 min on 32 vCPUs (AMD EPYC).", "Together these used 14 vCPU-hours."]}}